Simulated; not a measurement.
{"formula": "Ba3Ti2O7", "space_group": "Fmm2", "property": "point defect", "of": {"defect": "Al on Ti's site"}, "method": {"name": "r²SCAN supercell at one k-point, searched from several starting structures in PBEsol, relaxed in VASP, given its energies by single points in our DFT code, corrected for its size, and set against HSE06's band edges", "program": "VASP 6.6.1 for the supercells' structures, with our DFT code for their energies, our DFT code for the band edges and the permittivity, and pydefect 0.10.1 for the correction", "known_error": "Twenty-four acceptors' levels were 0.26 eV from measured ones on average, and mostly too deep, and localised holes were up to 0.8 eV too deep; formation energies were 0.5 eV off for Schottky and Frenkel pairs, nearly all in halides, and a like calculation of neutral oxygen vacancies was 0.8 eV off. All those tests but the oxygen vacancies' had VASP's energies for the supercells, and not our DFT code's. The cells weren't relaxed again in our DFT code, which would usually change the energies only slightly. A capture's relaxation and emission peak are more sensitive to that."}, "notes": ["Charges from +3 to −1 were calculated, in a supercell of 108 atoms whose images lie 12.1 Å apart. There, at one mean-value k-point, away from Γ, VASP relaxed 13 defect structures with PBEsol, and then, with r²SCAN, the best at each charge that the defect held. A relaxation stops, often at its first step in the second functional, once it is predicted to gain under 4 meV more in the first or 8 meV in the second, and that gain is counted. One that runs out of steps may have up to 50 meV left. The size correction (after Kumagai and Oba) uses a static permittivity of 27 to 50 by axis.", "The remaining notes are on the crystal's structure and ground state.", "The gap in r²SCAN is typically 20 to 30% too narrow, by our tests."], "caution": "Some of these results are doubtful; see the notes after them.", "values": {"host_band_gap_eV": 3.87, "stable_charges": null, "transition_levels": [{"charges": "+2/+1", "above_valence_band_eV": null, "below_conduction_band_eV": null}, {"charges": "+1/0", "above_valence_band_eV": null, "below_conduction_band_eV": null}, {"charges": "0/-1", "above_valence_band_eV": null, "below_conduction_band_eV": null}], "formation_energy_with_fermi_level_at_valence_band_top_eV": {"+3": null, "+2": null, "+1": null, "0": 1.51, "-1": 2.49}, "formation_energy_with_fermi_level_in_mid_gap_eV": 0.55, "growth_for_these_energies": {"favours_the_defect": "most", "chemical_potentials_from_elements_at_0_K_eV": {"Al": -7.01, "Ti": -8.88}, "in_equilibrium_with": ["O₂ gas at 1000 K and 1 bar", "solid Ba₂TiO₄ from the Materials Project", "solid BaAl₂O₄ from the Materials Project"]}, "unpaired_electrons": {"+2": null, "+1": 0, "0": 1, "-1": 0}, "capture_of_a_carrier": {"charge_before": 0, "captures": "electron", "zero_phonon_line_eV": 2.89, "relaxation_energy_eV": 1.12, "mean_phonon_energy_meV": 54, "huang_rhys_factor": 20.8, "classical_barrier_to_nonradiative_capture_eV": 0.7, "emission_peak_if_radiative_eV": 1.77, "emission_width_at_300_K_eV": 0.65}}, "structure": {"cell": {"a": 5.697, "b": 21.234, "c": 5.714}, "sites": [["Ba", "4a", 0, 0, 0], ["Ba", "8c", 0, 0.1835, 0.0014], ["Ti", "8c", 0, 0.095, 0.4882], ["O", "4a", 0, 0, 0.5147], ["O", "8c", 0, 0.1861, 0.5142], ["O", "16e", 0.245, 0.0945, 0.2659]], "relaxed_in": "r²SCAN", "starting_structure": "a calculated one from the Materials Project"}, "ground_state": {"method": "r²SCAN", "program": "our DFT code", "energy_above_hull_meV_per_atom": 5, "magnetic_order": "none"}, "notes_on_the_results": {"notes": ["Aligned by the mean electrostatic potential, HSE06's valence-band top lies 0.72 eV below r²SCAN's, and its conduction-band bottom 0.43 eV above r²SCAN's, whose gap is 2.72 eV with the supercell's settings. Unless it is said below, a deep level stays put while those edges move, so its depth changes by that edge's shift.", "The formation energies and levels are from single points in our DFT code with r²SCAN, at the same k-point, on the structures that VASP relaxed: the perfect cell's and the defect's at charges of +3, +2, +1, 0 and −1, and also as the trapped hole distorts it. The elements' energies are our DFT code's too, as the chemical potentials are. The structures, the spins, the orbitals that decide which states count and the relaxation that follows a capture are VASP's. So are r²SCAN's own gap and band edges above, and the energy by which the perfect crystal traps a carrier, which therefore compares only roughly with the energies here.", "At the level (0/−1) the hole is localised on a pair of O that were 2.79 Å apart. Its energy is taken from the orbital that it empties, in the distorted cell with that orbital filled, since r²SCAN would spread it out, and moves with the valence-band top from r²SCAN to HSE06.", "At a charge of −1, it has 6 O at 1.92 to 2.07 Å, where Ti had 6 O at 1.89 to 2.15 Å. At a charge of +2, with one unpaired electron and 41% of the atoms' spin on two O, it has 6 O at 1.81 to 1.99 Å, where Ti had 6 O at 1.89 to 2.15 Å, and lies 0.4 Å off the site. At a charge of 0 the defect has the localised hole. It is shared by two O, which close from 2.79 to 2.47 Å and hold 47% and 37% of its orbital.", "These energies put the crystal 5 meV per atom above its competing phases of other formulas, which is within the functional's error, so it is taken as level with them, which narrows the chemical potentials' range or fixes them.", "At a charge of 0 the defect can capture an electron from the conduction-band bottom, which frees 2.89 eV. The atoms then move, by 2.6 amu^½ Å in mass-weighted distance, and give 1.12 eV to phonons, so the emission peaks at 1.77 eV. Of that relaxation, 0.31 eV is the correction for the cell's size, mostly for the ions' polarisation beyond it. The motion and its forces are only those within the cell. By the forces that set off that motion, the phonons' mean energy is 54 meV, and so the Huang–Rhys factor is 21. That makes the band 0.58 eV wide at half its height in the cold, and 0.65 eV at 300 K. The two states' parabolas cross 0.70 eV up, which is the classical barrier to capture without light. Any error in HSE06's gap passes into these energies. Stiff modes rule the phonons' mean energy, so the Huang–Rhys factor is a lower bound. The electron is taken from its band's edge, though by this method it first traps itself in this crystal, by perhaps 0.24 eV, which would lower the zero-phonon line by as much. In our tests in GaN, this method's emission peaks were 0.15 to 0.9 eV too low.", "The closed shell at a charge of +1 came out unstable beside a stable open one, from whose structure it wasn't started. So a lower form or spin of it may have been missed, and its energy and levels aren't settled. By this method a hole also traps itself in the perfect crystal, by 0.47 eV, so no more than the rest of its depth binds it to the defect.", "These numbers aren't settled, and are only for information. With the Fermi level at the valence-band top, the formation energy came out at 1.06 eV at a charge of +1.", "O₂ is taken as no richer than at 1000 K and 1 bar, and all else is at 0 K. With the Fermi level less than 1.38 eV below the conduction-band bottom its energy is below zero, so it would form until it had pushed the Fermi level back.", "At a charge of +3, where it isn't stable, the last carriers may be the band's own, which only so small a cell holds near the defect. Its structure at a charge of +1 isn't described here, and may differ by bonds that are broken or made. Only the nearest neighbours are listed, so longer bonds may be left out. In such a compound of Ti, HSE06's gap may be too wide as well as too narrow, and the levels' depths err with it. The edges' error also passes into the formation energies of charged states, and of those with a shallow or localised carrier.", "With two or more holes, this defect may have a lower structure than the search found, since two O atoms can then bond, and not every pair was tried. So the values that this is likeliest to change aren't given, and the others are for the structures that were found."]}, "run_times": {"this_property": ["Our DFT code, r²SCAN single point, 8 runs: from 15 s (12 atoms, 64 k-points) to 5.5 min (108 atoms, 1 k-point, spin-polarised) on 4 vCPUs (Intel Xeon), summing to 19 min.", "Our DFT code, HSE06 single point with band energies (12 atoms, 64 k-points, bands at 2 k-points): 19 min on 16 vCPUs (AMD EPYC).", "Our DFT code, r²SCAN single point with band energies, 2 runs (12 atoms, 135 k-points): 16 s (bands at 4 k-points) and 36 s (bands at 19 k-points) on 4 vCPUs.", "Our DFT code, r²SCAN DFPT Γ-point phonons, permittivity and Born charges with their ground state (12 atoms, 96 k-points, further k-points of its own for the field's response): 36 s on 16 vCPUs (AMD EPYC).", "pydefect, finite-size charge corrections, 24 runs: 2 to 4 s each on 4 vCPUs, summing to 61 s.", "Its runs, timed or not, include those on the perfect crystal, and any on an element, but not those behind its hull of competing phases."]}}